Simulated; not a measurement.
{"material": "amorphous Si₇₈B₂₂ oxynitride with 43% N", "nominal_atomic_percent": {"B": 8.61, "N": 26.17, "O": 34.7, "Si": 30.52}, "how_its_cells_were_made": "The learned potential PET-MAD-S 1.6 cooled 6 melts of about 100 atoms (starting temperature 3700 to 4500 K) at 100 to 120 K/ps, with its pressure corrected to DFT's, to 45% of their starting temperature, and then to 300 K in a few ps. VASP, in r²SCAN+rVV10 without spin, then relaxed each glass's atoms and volume at 0 K. Springs kept the hot anions from pairing. So fast a quench leaves more disorder than a real glass has, and the composition may really crystallise or unmix.", "cell": "Number 4 of 6. One cell's values scatter about the glass's.", "atoms_in_the_cell": {"B": 9, "N": 25, "O": 34, "Si": 29}, "structure": {"method": "A learned potential's quench, last relaxed in r²SCAN+rVV10 by our DFT code.", "cubic_cell_side_angstrom": 10.7, "positions_angstrom": {"B": [[4.99, 5.93, 0.72], [2.89, 6.76, 0.05], [8.95, 2.45, 3.29], [7.46, 2.57, 1.08], [3.11, 10.64, 8.53], [9.89, 5.81, 10.16], [1.63, 5.63, 5.5], [2.33, 2.24, 9.18], [9.54, 9.46, 10.44]], "N": [[8.66, 8.72, 9.41], [7.69, 10.7, 8.15], [1.35, 2.37, 8.01], [2.43, 1.54, 2.61], [1.48, 10.17, 0.9], [1.46, 2.0, 5.22], [7.65, 3.73, 0.22], [10.29, 4.88, 0.45], [10.14, 10.5, 9.64], [9.33, 6.91, 7.1], [3.68, 5.58, 0.33], [4.18, 9.82, 8.04], [6.13, 8.22, 8.36], [0.37, 4.82, 5.65], [9.79, 2.56, 6.6], [10.3, 2.65, 3.78], [7.6, 8.53, 5.73], [5.78, 0.85, 6.22], [5.17, 8.9, 5.6], [8.51, 5.93, 9.67], [4.12, 0.49, 0.5], [8.74, 2.48, 1.86], [10.04, 9.55, 6.79], [7.81, 2.29, 4.47], [3.45, 7.82, 9.99]], "O": [[10.14, 4.58, 8.09], [1.63, 6.72, 0.69], [6.74, 10.56, 3.89], [0.16, 0.17, 3.12], [1.82, 4.13, 1.48], [9.86, 2.64, 9.7], [0.9, 8.44, 2.88], [1.56, 6.86, 4.93], [3.27, 1.3, 8.47], [4.23, 3.23, 1.51], [7.79, 6.21, 1.56], [5.49, 4.22, 5.5], [5.96, 5.9, 10.46], [8.21, 4.62, 6.02], [5.8, 1.46, 9.14], [3.64, 2.84, 6.51], [7.28, 2.63, 7.3], [6.62, 8.14, 3.16], [1.7, 1.49, 10.37], [9.73, 9.23, 1.07], [3.42, 3.75, 3.96], [2.87, 5.24, 5.93], [1.92, 10.08, 8.85], [5.26, 6.21, 2.04], [6.58, 1.58, 0.99], [7.03, 5.73, 4.0], [6.19, 6.38, 6.53], [9.79, 7.67, 4.58], [2.94, 3.37, 9.78], [0.29, 5.92, 2.84], [10.62, 6.85, 9.56], [5.1, 1.83, 3.66], [6.34, 9.95, 10.44], [3.09, 0.3, 6.07]], "Si": [[0.89, 5.46, 1.4], [3.17, 4.02, 0.54], [2.66, 0.72, 1.1], [6.56, 1.24, 7.73], [10.48, 2.97, 8.19], [4.48, 8.43, 8.96], [6.68, 5.28, 5.49], [9.28, 8.3, 6.0], [6.55, 9.08, 4.48], [9.36, 3.42, 0.4], [4.53, 10.31, 6.39], [2.43, 1.75, 6.65], [3.86, 4.03, 5.49], [6.33, 1.29, 4.57], [9.32, 10.11, 8.13], [6.7, 6.61, 2.68], [5.61, 0.76, 10.64], [9.78, 5.32, 6.7], [9.2, 7.18, 8.8], [0.44, 7.22, 3.8], [3.83, 2.55, 2.94], [0.35, 9.67, 2.02], [7.44, 5.41, 0.14], [8.24, 2.85, 6.04], [6.26, 8.0, 6.65], [1.05, 10.69, 10.04], [7.08, 9.41, 9.13], [0.98, 1.51, 3.61], [0.18, 3.09, 5.34]]}}, "density": {"method": "The volume that VASP's r²SCAN+rVV10 gave after the learned potential's quench.", "known_error": "It was 4% from the measured density (root mean square) in 45 oxide glasses and dense films.", "g_per_cm3": 2.45}, "thermal_conductivity": {"method": "Calculated by the harmonic theory of Allen and Feldman, in r²SCAN+rVV10 without spin, by our plane-wave PAW DFT code. That relaxed the cell's atoms again at its volume, to 0.003 eV/Å, and found its force constants by perturbation theory, at 500 eV and Γ. They were interpolated to 4×4×4 wavevectors, with the long-ranged forces of the Born charges. A mode's diffusivity sums its couplings to the others by the heat flux, and we gave that sum's delta function a Gaussian's standard deviation of 1.9 meV, which is four spacings of the lower half of the modes. The modes have Bose–Einstein statistics, and the structure is frozen at every temperature. Anharmonicity, the long free paths of sound waves, any electrons' heat and a film's interfaces are left out.", "known_error": "It usually reads low, and it failed its check on films. For about 55 bulk oxide glasses at room temperature, it gave a median 0.8 of the measured value, and 0.65 to 1.1 for eight in ten. About a quarter of those were measured as diffusivities, which we multiplied by our own heat capacities. For 19 oxide and nitride films the median was 0.8 too, but that range was 0.5 to 1.6, and it predicted the changes between one laboratory's films no better than assuming none. In–Zn and In–Ga–Zn oxides read 0.45 to 0.75, and no oxide of Hf or Zr could be checked. Other temperatures are nearly unchecked, and the cold values can be much lower still, as Si₃N₄'s was at 100 K.", "at_300_k_w_per_m_k": 0.969, "along_x_y_and_z_at_300_k_w_per_m_k": [0.994, 0.903, 1.01], "by_temperature_w_per_m_k": {"100 K": 0.411, "150 K": 0.616, "200 K": 0.768, "250 K": 0.882, "300 K": 0.969, "400 K": 1.09, "500 K": 1.17, "600 K": 1.22}}, "dielectric_response": {"method": "Perturbation theory in r²SCAN+rVV10 by our DFT code, on a shifted 2×2×2 mesh, with the ions' part from the harmonic modes at Γ. One soft mode can dominate that part in a cell.", "known_error": "These weren't themselves checked against measurements. In 356 oxide cells both constants were a median 2% above those of a method in VASP, whose static constant erred by about 25% against measured oxides. That one was 1.6 to 1.8 times too high for five of nine films with much La or Zr, and only 0.4 to 0.6 of the four highest measured constants, those of Nb₂O₅, SrTa₂O₆, LaLuO₃ and a bismuth borate.", "electronic_dielectric_constant": 2.84, "static_dielectric_constant": 5.41, "mean_born_charges_e": {"B": 2.17, "N": -2.07, "O": -1.76, "Si": 3.18}}, "run_times": ["r²SCAN+rVV10 relaxation, perturbation theory with a field and Allen–Feldman sums in our DFT code (97 atoms): 333 s on 16 vCPUs (AMD EPYC)."]}